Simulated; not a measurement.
{"material": "SrHfO₃/BaTiO₃ on SrHfO₃(001)", "family": "junctions of perovskite oxides", "design": {"substrate": "SrHfO3", "face": "001", "first": "SrHfO3", "second": "BaTiO3"}, "junction": "SrHfO₃/BaTiO₃ on SrHfO₃(001)", "structure": "perovskite", "substrate": "SrHfO₃", "face": "(001)", "method": {"program": "dft", "version": "0.2.0 for most permittivities and relaxations of superlattices", "settings": "PAW at 520 eV. Each layer is relaxed in r²SCAN as a strained bulk crystal. Its band edges are those of a dielectric-dependent hybrid, which is PBE0 with its share of exact exchange set once to the inverse of the layer's electronic permittivity in r²SCAN. r²SCAN adds the shifts from a finer k-mesh and from spin–orbit coupling. The potentials at the atoms of an r²SCAN superlattice line up the two layers, whose middles are held while the interfaces relax, and the barriers are the mean of its two interfaces'."}, "check_against_measurements": {"summary": "The barrier for holes was compared with five measured junctions (Schafranek et al., 2011; Treske et al., 2015; Baniecki et al., 2017; Kim et al., 2019; Hoffmann et al., 2026), which are too few for a verdict. Two of the five are photoemission values that their authors think 0.3 and 0.4 eV too small, and two more junctions were left out since laboratories disagree. Its mean error was 0.58 eV in a value, more than the measured values' mean size of 0.34 eV, and 0.43 eV in a change between two junctions, which beats predicting no change (0.73 eV) only through one of the five. Two barriers calculated as 1.1 eV were measured as 0.16 and 0.30 eV, and one calculated as −0.54 eV as 0.15 eV. HSE06, which hadn't been chosen beforehand, did better on the same five, with 0.37 eV in a value and 0.16 eV in a change. The barrier for electrons did worse than predicting no change, with a mean error of 1.2 eV on six junctions, whose values were derived from valence offsets and gaps, or from tunnelling fits that their authors call underestimates (Kim et al., 2017 and 2019; Cho et al., 2021). Alloys and the gaps are unchecked.", "properties": {"barrier for holes": {"bar": "missed, with too few cases, an error in a change of 0.43 eV, against a bar of 0.35 and 0.73 for predicting no change, and an error in a value of 0.58 eV, against a bar of 0.17", "least_change_taken_as_resolved": "0.75 eV"}}, "failed": {"barrier for electrons": "an error in a change of 0.83 eV, against a bar of 0.13 and 0.27 for predicting no change"}}, "warnings": "An alloy is one small ordered cell, the interfaces are undoped, and the atoms don't vibrate. Whether a layer could be grown, or would relax its strain, separate or take another structure, is untested. Each bulk layer keeps a centre of inversion, so a ferroelectric is calculated unpolarised. The superlattice's free planes can polarise. In five junctions with a titanate, barring their moves in the plane changed the r²SCAN line-up by up to 0.05 eV. Relaxed in the DFT code's r²SCAN, eleven alloys' lattice constants lay from 0.1% below to 0.8% above the interpolated ones, so an alloy's strains can be out by that much. Two B cations in equal amounts are in rock-salt order, whose gap may be far from a random alloy's. The layers share an AO plane at one interface and a BO₂ plane at the other, and the barriers are the mean of the two. Those planes leave no charge even where the cations' valences differ, so any electron gas is left out.", "definitions": "The barrier for electrons is the second layer's conduction edge less the first's, and that for holes is the first's valence edge less the second's. Of the four methods, the last is the result, and the only one that the check against measurements speaks of. The substrate only sets the lattice in the plane. Strain is positive under tension, against a lattice that in an alloy is interpolated linearly between calculated ones.", "barriers_from_the_first_layer_into_the_second_eV": {"r²SCAN": {"electrons": -2.275, "holes": -0.467}, "HSE06": {"electrons": -2.261, "holes": -0.508}, "dielectric-dependent hybrid": {"electrons": -2.527, "holes": -0.968}, "that hybrid with spin–orbit coupling": {"electrons": -2.471, "holes": -0.924}}, "calculated_alignment": "straddling (type I)", "layers": [{"material": "SrHfO₃", "is_an_ordered_model_of_an_alloy": false, "strains_along_the_cell_vectors_in_the_plane_percent": [0.0, 0.0], "principal_strains_in_the_plane_percent": [0.0, 0.0], "strain_along_the_growth_percent": -0.1, "mean_bonds_A": {"Hf–O": 2.082}, "mean_B_O_B_angles_degrees": {"in the plane": 158.0, "across the plane": 157.3}, "electronic_permittivity_r2scan": 4.08, "share_of_exact_exchange": 0.245, "orbitals_of_the_edges_r2scan": {"valence": {"O 2p": 0.979, "Hf 5p": 0.009, "Hf 4f": 0.009}, "conduction": {"O 2p": 0.023, "Hf 5d": 0.977}}, "gap_eV": {"r²SCAN": 4.762, "HSE06": 5.842, "dielectric-dependent hybrid": 6.542, "that hybrid with spin–orbit coupling": 6.437}, "structure_before_relaxing_A": {"symbols": ["O", "O", "O", "O", "O", "O", "O", "O", "O", "O", "O", "O", "Hf", "Hf", "Hf", "Hf", "Sr", "Sr", "Sr", "Sr"], "cell": [[5.78, 0.0, 0.0], [0.0, 5.78, 0.0], [0.0, 0.0, 8.174]], "positions": [[1.3005, 1.5895, -0.204354], [4.1905, 1.3005, 0.204354], [1.5895, 4.4795, -0.204354], [4.4795, 4.1905, 0.204354], [0.288995, 0.0, 2.0435], [2.601005, 2.89, 2.0435], [1.3005, 1.5895, 4.291354], [4.1905, 1.3005, 3.882646], [1.5895, 4.4795, 4.291354], [4.4795, 4.1905, 3.882646], [-0.288995, 0.0, 6.1305], [3.178995, 2.89, 6.1305], [0.0, 0.0, 0.0], [2.89, 2.89, 0.0], [0.0, 0.0, 4.087], [2.89, 2.89, 4.087], [2.89, 0.0, 2.0435], [0.0, 2.89, 2.0435], [2.89, 0.0, 6.1305], [0.0, 2.89, 6.1305]]}, "structure_after_relaxing_A": {"symbols": ["O", "O", "O", "O", "O", "O", "O", "O", "O", "O", "O", "O", "Hf", "Hf", "Hf", "Hf", "Sr", "Sr", "Sr", "Sr"], "cell": [[5.78, 0.0, 0.0], [0.0, 5.78, 0.0], [0.0, 0.0, 8.165971]], "positions": [[1.258834, 1.631939, 7.868337], [4.148834, 1.258061, 0.297634], [1.631166, 4.521939, 7.868337], [4.521166, 4.148061, 0.297634], [0.401186, 0.085236, 2.041493], [2.488814, 2.975236, 2.041493], [1.258834, 1.631939, 4.380619], [4.148834, 1.258061, 3.785352], [1.631166, 4.521939, 4.380619], [4.521166, 4.148061, 3.785352], [5.378814, -0.085236, 6.124478], [3.291186, 2.804764, 6.124478], [0.0, -0.0, 0.0], [2.89, 2.89, 0.0], [0.0, -0.0, 4.082985], [2.89, 2.89, 4.082985], [2.920669, -0.14694, 2.041493], [-0.030669, 2.74306, 2.041493], [2.859331, 0.14694, 6.124478], [0.030669, 3.03694, 6.124478]]}}, {"material": "BaTiO₃", "is_an_ordered_model_of_an_alloy": false, "strains_along_the_cell_vectors_in_the_plane_percent": [2.32, 2.32], "principal_strains_in_the_plane_percent": [2.32, 2.32], "strain_along_the_growth_percent": -1.56, "mean_bonds_A": {"Ti–O": 2.018}, "mean_B_O_B_angles_degrees": {"in the plane": 180.0, "across the plane": 180.0}, "electronic_permittivity_r2scan": 6.09, "share_of_exact_exchange": 0.164, "orbitals_of_the_edges_r2scan": {"valence": {"O 2p": 0.998}, "conduction": {"Ti 3d": 1.0}}, "gap_eV": {"r²SCAN": 2.02, "HSE06": 3.072, "dielectric-dependent hybrid": 3.047, "that hybrid with spin–orbit coupling": 3.042}, "structure_before_relaxing_A": {"symbols": ["O", "O", "O", "O", "O", "O", "O", "O", "O", "O", "O", "O", "Ti", "Ti", "Ti", "Ti", "Ba", "Ba", "Ba", "Ba"], "cell": [[5.78, 0.0, 0.0], [0.0, 5.78, 0.0], [0.0, 0.0, 7.878877]], "positions": [[1.3005, 1.5895, -0.196994], [4.1905, 1.3005, 0.196994], [1.5895, 4.4795, -0.196994], [4.4795, 4.1905, 0.196994], [0.288968, 0.0, 1.969719], [2.601032, 2.89, 1.969719], [1.3005, 1.5895, 4.136432], [4.1905, 1.3005, 3.742444], [1.5895, 4.4795, 4.136432], [4.4795, 4.1905, 3.742444], [-0.288968, 0.0, 5.909157], [3.178968, 2.89, 5.909157], [0.0, 0.0, 0.0], [2.89, 2.89, 0.0], [0.0, 0.0, 3.939438], [2.89, 2.89, 3.939438], [2.89, 0.0, 1.969719], [0.0, 2.89, 1.969719], [2.89, 0.0, 5.909157], [0.0, 2.89, 5.909157]]}, "structure_after_relaxing_A": {"symbols": ["O", "O", "O", "O", "O", "O", "O", "O", "O", "O", "O", "O", "Ti", "Ti", "Ti", "Ti", "Ba", "Ba", "Ba", "Ba"], "cell": [[5.78, 0.0, 0.0], [0.0, 5.78, 0.0], [0.0, 0.0, 7.863339]], "positions": [[1.445058, 1.445044, 7.863173], [4.335058, 1.444956, 0.000166], [1.444942, 4.335044, 7.863173], [4.334942, 4.334956, 0.000166], [0.000232, -3.6e-05, 1.965835], [2.889768, 2.889964, 1.965835], [1.445058, 1.445044, 3.931835], [4.335058, 1.444956, 3.931504], [1.444942, 4.335044, 3.931835], [4.334942, 4.334956, 3.931504], [5.779768, 3.6e-05, 5.897504], [2.890232, 2.890036, 5.897504], [0.0, 0.0, 0.0], [2.89, 2.89, 0.0], [0.0, 0.0, 3.931669], [2.89, 2.89, 3.931669], [2.889992, -2.2e-05, 1.965835], [8e-06, 2.889978, 1.965835], [2.890008, 2.2e-05, 5.897504], [-8e-06, 2.890022, 5.897504]]}}], "superlattice": {"thicknesses_A": {"BaTiO₃": 21.6, "SrHfO₃": 26.5}, "atoms_held": [1, 3, 6, 8, 11, 14, 17, 20, 23, 26, 29, 31, 34, 36, 39, 42, 45, 48, 51, 53, 56, 59, 63, 66, 70, 73, 76, 79, 82, 85, 89, 92, 95, 98, 102, 105, 108, 111, 115, 118], "structure_before_relaxing_A": {"symbols": ["O", "O", "O", "O", "O", "O", "O", "O", "O", "O", "O", "O", "O", "O", "O", "O", "O", "O", "O", "O", "O", "O", "O", "O", "O", "O", "O", "O", "O", "O", "O", "O", "O", "Ti", "Ti", "Ti", "Ti", "Ti", "Ti", "Ti", "Ti", "Ti", "Ti", "Ti", "Ba", "Ba", "Ba", "Ba", "Ba", "Ba", "Ba", "Ba", "Ba", "Ba", "Ba", "O", "O", "O", "O", "O", "O", "O", "O", "O", "O", "O", "O", "O", "O", "O", "O", "O", "O", "O", "O", "O", "O", "O", "O", "O", "O", "O", "O", "O", "O", "O", "O", "O", "O", "O", "O", "O", "O", "O", "Hf", "Hf", "Hf", "Hf", "Hf", "Hf", "Hf", "Hf", "Hf", "Hf", "Hf", "Hf", "Hf", "Sr", "Sr", "Sr", "Sr", "Sr", "Sr", "Sr", "Sr", "Sr", "Sr", "Sr", "Sr", "Sr"], "cell": [[5.78, 0.0, 0.0], [0.0, 5.78, 0.0], [0.0, 0.0, 48.163588]], "positions": [[1.445058, 1.445044, 48.163422], [1.445058, 1.445044, 7.863173], [1.445058, 1.445044, 15.726512], [4.335058, 1.444956, 7.863505], [4.335058, 1.444956, 15.726844], [1.444942, 4.335044, 48.163422], [1.444942, 4.335044, 7.863173], [1.444942, 4.335044, 15.726512], [4.334942, 4.334956, 7.863505], [4.334942, 4.334956, 15.726844], [0.000232, 5.779964, 1.965835], [0.000232, 5.779964, 9.829174], [0.000232, 5.779964, 17.692513], [2.889768, 2.889964, 1.965835], [2.889768, 2.889964, 9.829174], [2.889768, 2.889964, 17.692513], [1.445058, 1.445044, 3.931835], [1.445058, 1.445044, 11.795174], [1.445058, 1.445044, 19.658513], [4.335058, 1.444956, 3.931504], [4.335058, 1.444956, 11.794843], [4.335058, 1.444956, 19.658182], [1.444942, 4.335044, 3.931835], [1.444942, 4.335044, 11.795174], [1.444942, 4.335044, 19.658513], [4.334942, 4.334956, 3.931504], [4.334942, 4.334956, 11.794843], [4.334942, 4.334956, 19.658182], [5.779768, 3.6e-05, 5.897504], [5.779768, 3.6e-05, 13.760843], [2.890232, 2.890036, 5.897504], [2.890232, 2.890036, 13.760843], [2.890232, 2.890036, 21.624182], [0.0, 0.0, 0.0], [0.0, 0.0, 7.863339], [0.0, 0.0, 15.726678], [2.89, 2.89, 7.863339], [2.89, 2.89, 15.726678], [0.0, 0.0, 3.931669], [0.0, 0.0, 11.795008], [0.0, 0.0, 19.658347], [2.89, 2.89, 3.931669], [2.89, 2.89, 11.795008], [2.89, 2.89, 19.658347], [2.889992, 5.779978, 1.965835], [2.889992, 5.779978, 9.829174], [2.889992, 5.779978, 17.692513], [8e-06, 2.889978, 1.965835], [8e-06, 2.889978, 9.829174], [8e-06, 2.889978, 17.692513], [2.890008, 2.2e-05, 5.897504], [2.890008, 2.2e-05, 13.760843], [5.779992, 2.890022, 5.897504], [5.779992, 2.890022, 13.760843], [5.779992, 2.890022, 21.624182], [1.258834, 1.631939, 23.368041], [1.258834, 1.631939, 31.534012], [1.258834, 1.631939, 39.699983], [4.148834, 1.258061, 23.963309], [4.148834, 1.258061, 32.12928], [4.148834, 1.258061, 40.295251], [4.148834, 1.258061, 0.297634], [1.631166, 4.521939, 23.368041], [1.631166, 4.521939, 31.534012], [1.631166, 4.521939, 39.699983], [4.521166, 4.148061, 23.963309], [4.521166, 4.148061, 32.12928], [4.521166, 4.148061, 40.295251], [4.521166, 4.148061, 0.297634], [0.401186, 0.085236, 25.707168], [0.401186, 0.085236, 33.873139], [0.401186, 0.085236, 42.03911], [2.488814, 2.975236, 25.707168], [2.488814, 2.975236, 33.873139], [2.488814, 2.975236, 42.03911], [1.258834, 1.631939, 28.046294], [1.258834, 1.631939, 36.212265], [1.258834, 1.631939, 44.378236], [4.148834, 1.258061, 27.451027], [4.148834, 1.258061, 35.616998], [4.148834, 1.258061, 43.782969], [1.631166, 4.521939, 28.046294], [1.631166, 4.521939, 36.212265], [1.631166, 4.521939, 44.378236], [4.521166, 4.148061, 27.451027], [4.521166, 4.148061, 35.616998], [4.521166, 4.148061, 43.782969], [5.378814, 5.694764, 21.624182], [5.378814, 5.694764, 29.790153], [5.378814, 5.694764, 37.956124], [5.378814, 5.694764, 46.122095], [3.291186, 2.804764, 29.790153], [3.291186, 2.804764, 37.956124], [3.291186, 2.804764, 46.122095], [0.0, 0.0, 23.665675], [0.0, 0.0, 31.831646], [0.0, 0.0, 39.997617], [2.89, 2.89, 23.665675], [2.89, 2.89, 31.831646], [2.89, 2.89, 39.997617], [2.89, 2.89, 0.0], [0.0, 0.0, 27.74866], [0.0, 0.0, 35.914631], [0.0, 0.0, 44.080602], [2.89, 2.89, 27.74866], [2.89, 2.89, 35.914631], [2.89, 2.89, 44.080602], [2.920669, 5.63306, 25.707168], [2.920669, 5.63306, 33.873139], [2.920669, 5.63306, 42.03911], [5.749331, 2.74306, 25.707168], [5.749331, 2.74306, 33.873139], [5.749331, 2.74306, 42.03911], [2.859331, 0.14694, 21.624182], [2.859331, 0.14694, 29.790153], [2.859331, 0.14694, 37.956124], [2.859331, 0.14694, 46.122095], [0.030669, 3.03694, 29.790153], [0.030669, 3.03694, 37.956124], [0.030669, 3.03694, 46.122095]]}, "structure_after_relaxing_A": {"symbols": ["O", "O", "O", "O", "O", "O", "O", "O", "O", "O", "O", "O", "O", "O", "O", "O", "O", "O", "O", "O", "O", "O", "O", "O", "O", "O", "O", "O", "O", "O", "O", "O", "O", "Ti", "Ti", "Ti", "Ti", "Ti", "Ti", "Ti", "Ti", "Ti", "Ti", "Ti", "Ba", "Ba", "Ba", "Ba", "Ba", "Ba", "Ba", "Ba", "Ba", "Ba", "Ba", "O", "O", "O", "O", "O", "O", "O", "O", "O", "O", "O", "O", "O", "O", "O", "O", "O", "O", "O", "O", "O", "O", "O", "O", "O", "O", "O", "O", "O", "O", "O", "O", "O", "O", "O", "O", "O", "O", "O", "Hf", "Hf", "Hf", "Hf", "Hf", "Hf", "Hf", "Hf", "Hf", "Hf", "Hf", "Hf", "Hf", "Sr", "Sr", "Sr", "Sr", "Sr", "Sr", "Sr", "Sr", "Sr", "Sr", "Sr", "Sr", "Sr"], "cell": [[5.78, 0.0, 0.0], [0.0, 5.78, 0.0], [0.0, 0.0, 48.163588]], "positions": [[1.409661, 1.402873, 47.955821], [1.445058, 1.445044, 7.863173], [1.371411, 1.397868, 15.731859], [4.335058, 1.444956, 7.863505], [4.264886, 1.494241, 15.746932], [1.414643, 4.359987, 47.940478], [1.444942, 4.335044, 7.863173], [1.374264, 4.383468, 15.726735], [4.334942, 4.334956, 7.863505], [4.266242, 4.287635, 15.743132], [0.063902, 5.7479, 1.950522], [0.000232, 5.779964, 9.829174], [-0.029606, 5.771467, 17.706548], [2.831781, 2.845467, 2.004664], [2.889768, 2.889964, 9.829174], [2.805012, 2.896615, 17.690906], [1.399272, 1.381494, 3.949441], [1.445058, 1.445044, 11.795174], [1.4011, 1.379313, 19.721178], [4.387277, 1.372543, 3.909108], [4.335058, 1.444956, 11.794843], [4.279969, 1.496616, 19.614134], [1.486581, 4.272704, 3.952093], [1.444942, 4.335044, 11.795174], [1.38898, 4.398158, 19.740769], [4.281266, 4.265502, 3.912874], [4.334942, 4.334956, 11.794843], [4.245089, 4.308464, 19.651404], [5.772385, -0.0259, 5.91014], [5.779768, 3.6e-05, 13.760843], [2.896657, 2.860274, 5.910675], [2.890232, 2.890036, 13.760843], [2.959774, 2.817974, 21.594201], [-0.05226, 0.050289, -0.096079], [0.0, 0.0, 7.863339], [0.162101, -0.00033, 15.736143], [2.89, 2.89, 7.863339], [3.048669, 2.891933, 15.740044], [0.010058, 0.164772, 3.908416], [0.0, 0.0, 11.795008], [0.155916, 0.009592, 19.676045], [2.877966, 3.056956, 3.947908], [2.89, 2.89, 11.795008], [3.063906, 2.891972, 19.665565], [2.882896, 5.826155, 1.968817], [2.889992, 5.779978, 9.829174], [2.956012, 5.781298, 17.69231], [-0.006757, 2.947182, 1.968787], [8e-06, 2.889978, 9.829174], [0.072912, 2.894079, 17.696549], [2.894, 0.036025, 5.923242], [2.890008, 2.2e-05, 13.760843], [5.775697, 2.922163, 5.923075], [5.779992, 2.890022, 13.760843], [5.823135, 2.91268, 21.596977], [1.246937, 1.65011, 23.602451], [1.258834, 1.631939, 31.534012], [1.257569, 1.630653, 39.703573], [4.153919, 1.250566, 23.863411], [4.148834, 1.258061, 32.12928], [4.145764, 1.25337, 40.291678], [4.39315, 1.410173, 0.019335], [1.707142, 4.585171, 23.437424], [1.631166, 4.521939, 31.534012], [1.632214, 4.522251, 39.696907], [4.547353, 4.132322, 23.888796], [4.521166, 4.148061, 32.12928], [4.525011, 4.142531, 40.289377], [4.358692, 4.380566, -0.00116], [0.345946, 0.019495, 25.721776], [0.401186, 0.085236, 33.873139], [0.383465, 0.073301, 42.038882], [2.545151, 3.012865, 25.720896], [2.488814, 2.975236, 33.873139], [2.502137, 2.980507, 42.024811], [1.250586, 1.63939, 28.016684], [1.258834, 1.631939, 36.212265], [1.199808, 1.68405, 44.312839], [4.13753, 1.245996, 27.454305], [4.148834, 1.258061, 35.616998], [4.117603, 1.220626, 43.81797], [1.637507, 4.526465, 28.057533], [1.631166, 4.521939, 36.212265], [1.679647, 4.566446, 44.333203], [4.541204, 4.126784, 27.501027], [4.521166, 4.148061, 35.616998], [4.549892, 4.117907, 43.845953], [5.567973, 5.795015, 21.587207], [5.378228, 5.705137, 29.798038], [5.378814, 5.694764, 37.956124], [5.524284, 5.751565, 46.150563], [3.289136, 2.791714, 29.797157], [3.291186, 2.804764, 37.956124], [3.186548, 2.79809, 46.086311], [0.038462, -0.018357, 23.682187], [0.0, 0.0, 31.831646], [-0.00244, -0.002197, 39.994184], [2.882291, 2.882312, 23.6875], [2.89, 2.89, 31.831646], [2.892718, 2.889024, 39.988455], [2.880396, 2.929204, -0.072493], [-0.007576, -0.003801, 27.76147], [0.0, 0.0, 35.914631], [0.017203, -0.008832, 44.07789], [2.898829, 2.896267, 27.761613], [2.89, 2.89, 35.914631], [2.870771, 2.875163, 44.055646], [2.906584, 5.653643, 25.677811], [2.920669, 5.63306, 33.873139], [2.916723, 5.626421, 42.041816], [5.76995, 2.750921, 25.721737], [5.749331, 2.74306, 33.873139], [5.751174, 2.737971, 42.04728], [2.967502, 0.040676, 21.535995], [2.860068, 0.149453, 29.792523], [2.859331, 0.14694, 37.956124], [2.888042, 0.077482, 46.166561], [0.030758, 3.035827, 29.788706], [0.030669, 3.03694, 37.956124], [-0.018364, 2.973017, 46.16278]]}}, "run_times": ["r²SCAN relaxation of a strained layer in the DFT code, 4 runs (20 atoms): 36 to 96 s each on 16 vCPUs (Intel Xeon).", "r²SCAN bands and permittivity of a strained layer in the DFT code, 2 runs (20 atoms): 49 to 124 s each on 16 vCPUs (AMD EPYC, Intel Xeon).", "r²SCAN, HSE06, dielectric-dependent hybrid and spin–orbit levels of a strained layer in the DFT code, 2 runs (20 atoms): 177 to 192 s each on 16 vCPUs (AMD EPYC, Intel Xeon).", "r²SCAN relaxation of the superlattice (120 atoms): 1,078 s on 16 vCPUs (Intel Xeon)."]}